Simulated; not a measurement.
{"formula": "HfZr9Sn2", "space_group": "P4/mmm", "property": "electric field gradients and quadrupole couplings", "method": {"name": "r²SCAN", "program": "dft", "known_error": "In our tests on 74 crystals, 83 quadrupole couplings of various elements lay typically 10% from the measured ones, and within 25% four times in five, though small ones can be far off."}, "notes": ["The gradients are for atoms at rest. Vzz is the tensor's principal value of largest size. A coupling is the size of eQVzz/h, for the isotope's tabulated quadrupole moment Q (Stone, IAEA, INDC(NDS)-0833, 2021). A site's number counts its element's sites in the structure's order.", "Spin–orbit coupling is left out, which can move the gradients at and beside Hf and Sn. In our tests it moved some heavy elements' by next to nothing, and Bi's in Bi₂Se₃ by over half."], "caution": "Some of these results are doubtful; see the notes after them.", "values": {"sites": {"Hf": {"Vzz_1e21_V_per_m2": -18.4, "asymmetry": 0.0, "Vzz_axis": "along c", "isotope": "177Hf", "quadrupole_coupling_size_MHz": 1499, "highest_NQR_line_MHz": 321}, "Zr1": {"Vzz_1e21_V_per_m2": 0.68, "asymmetry": 0.0, "isotope": "91Zr", "quadrupole_coupling_size_MHz": 2.88, "highest_NQR_line_MHz": 0.863}, "Zr2": {"Vzz_1e21_V_per_m2": -6.32, "asymmetry": 0.51, "isotope": "91Zr", "quadrupole_coupling_size_MHz": 26.9, "highest_NQR_line_MHz": 7.71}, "Zr3": {"Vzz_1e21_V_per_m2": -8.74, "asymmetry": 0.0, "isotope": "91Zr", "quadrupole_coupling_size_MHz": 37.2, "highest_NQR_line_MHz": 11.2}, "Zr4": {"Vzz_1e21_V_per_m2": 0.33, "asymmetry": 0.95, "isotope": "91Zr", "quadrupole_coupling_size_MHz": 1.41, "highest_NQR_line_MHz": 0.376}, "Sn": {"Vzz_1e21_V_per_m2": 0.3, "asymmetry": 0.0}}}, "structure": {"cell": {"a": 4.427, "c": 13.867}, "sites": [["Hf", "1a", 0, 0, 0], ["Zr", "1c", 0.5, 0.5, 0], ["Zr", "2e", 0, 0.5, 0.5], ["Zr", "2h", 0.5, 0.5, 0.3375], ["Zr", "4i", 0, 0.5, 0.165], ["Sn", "2g", 0, 0, 0.3343]], "relaxed_in": "r²SCAN", "starting_structure": "a calculated one from the Alexandria database"}, "ground_state": {"method": "r²SCAN", "program": "dft", "energy_above_hull_meV_per_atom": 47, "magnetic_order": "none"}, "notes_on_the_results": {"notes": ["At Zr1, Zr2, Zr3, Zr4 and Sn, a coarser mesh of k-points may change the gradient by up to a quarter, or by 0.04 × 10²¹ V/m² where it is small.", "Where the asymmetry is near 1, Vzz's sign and axis say little."]}, "run_times": {"this_property": ["r²SCAN single point with electric field gradients (12 atoms, 726 k-points): 24 s on 16 vCPUs (Intel Xeon).", "r²SCAN single point with electric field gradients (12 atoms, 324 k-points): 56 s on 4 vCPUs (Intel Xeon).", "Together these used 10 vCPU-minutes."]}}